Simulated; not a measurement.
{"formula": "HfZrS6", "space_group": "Pm", "property": "barrier to an atom's migration", "of": {"atom": "S", "mechanism": "interstitial", "path": "the easiest"}, "method": {"name": "r²SCAN+rVV10 in a supercell, on paths from nudged elastic bands in the learned potential PET-MAD", "program": "The DFT code, with UPET 0.3.1 and ASE 3.30 for the paths", "known_error": "For insulators' own interstitials we have compared only four barriers with measurements, and plain r²SCAN was 0.2 to 0.4 eV too low for F in three fluorites, and 0.06 for Ag in AgBr."}, "notes": ["The barrier is the least energy, above the lowest form of one isolated interstitial, at which the hops that were found join into an endless path. The energy to make the interstitial, its binding to other defects, and zero-point motion are left out.", "The supercell has 48 atoms and repeats every 9.8 Å, with the crystal's lattice held. The supercell is neutral, but its interstitial may pass charge to the crystal's bands, and a real one may be charged.", "The potential's own figures and the hops' lengths come from structures that the learned potential PET-MAD relaxed and DFT didn't. The potential was trained on r²SCAN.", "The limiting hop is that of DFT's path, and needn't be the one that sets the potential's own barrier.", "An element's sites are numbered in the order in which the structure lists them.", "The search follows a limited number of forms and hops, and can miss a lower path.", "Fixed settings of the search for hops, unless a run says otherwise: BFGS relaxes the defect's forms to 0.015 eV/Å or for 150 steps, whichever comes first. Each hop is first relaxed halfway along, in up to 5 of the roomiest ways past the atoms in between. Only hops that may bear on a barrier, and a few more, get a band, by one of those ways. Another way gets one only if its middle lies below that band's top, so a lower way can be missed. A band starts with 5 to 9 images between its ends, and has springs of 1 eV/Å² and the improved tangent. FIRE moves it to 0.3 eV/Å or for 25 steps, and then, with its top image climbing and looser limits for the others, to 0.04 eV/Å or for 80 steps. A band that passes a resting place is split there. A top image that hasn't settled is then moved on its own, by BFGS. A hop is given up if its ends relax to other places, if over 0.12 eV/Å is left on its top image, or if an atom jumps over 2.2 Å between images. In a larger cell BFGS relaxes each form and saddle to 0.01 eV/Å or for 110 steps, with a saddle kept from moving along its unstable mode, or along its band if none is found. It counts as lost there if its fastest atom's distance to one of its 4 nearest neighbours changes by over 0.3 Å. Any band still running 120 minutes into the search is stopped, and so is any relaxation at 180 minutes.", "Fixed settings of the denser bands in PET-MAD: up to 12 hops that still have no saddle, and may decide the easiest path or the barrier that was asked for, get such bands from two starts, and keep the lower. Those have 7 to 35 images between their ends, whatever number the run has set, and springs of 5 eV/Å². FIRE moves them whole for up to 250 steps, and only then do their top images climb, by BFGS. They are given up 220 minutes into the search, and in this potential the search's other two limits on time are 180 minutes longer than usual.", "Fixed settings of DFT's correction of a hop: it takes up to 10 quasi-Newton steps, which start from the potential's force constants and move no atom over 0.2 Å. They end once the next is predicted to change the energy by under 0.02 eV, or 0.06 after the last that is allowed, and that change is added. A saddle whose first forces reach 0.15 eV/Å (rms) is also tested by a step off it, if any step is left.", "The values leave out spin–orbit coupling.", "The remaining notes are on the crystal's structure and ground state.", "The gap in r²SCAN+rVV10 is typically 20 to 30% too narrow, by our tests."], "caution": "Some of these results are doubtful; see the notes after them.", "structure": {"cell": {"a": 5.125, "b": 3.616, "c": 9.001, "beta": 97.41}, "sites": [["Hf", "1a", 0, 0, 0], ["Zr", "1b", 0.4303, 0.5, 0.6905], ["S", "1a", 0.1865, 0, 0.516], ["S", "1a", 0.478, 0, 0.9007], ["S", "1a", 0.5898, 0, 0.5132], ["S", "1b", 0.2441, 0.5, 0.1722], ["S", "1b", 0.839, 0.5, 0.175], ["S", "1b", 0.9532, 0.5, 0.7931]], "relaxed_in": "r²SCAN+rVV10", "starting_structure": "a calculated one from the Materials Project"}, "values": {"barrier_eV": 0.63, "path_crosses_the_crystal": "along b", "hops_calculated_in_DFT": [{"between": "form A and form D", "length_Å": 1.15, "saddle_above_the_lowest_form_eV": 0.2}, {"between": "form C and form C", "atoms_move_by_Å": [1.44, 1.01, 1.01], "saddle_above_the_lowest_form_eV": 0.48}, {"between": "form D and form D", "atoms_move_by_Å": [1.64, 1.07, 1.07], "saddle_above_the_lowest_form_eV": 0.62}, {"between": "form A and form A", "length_Å": 1.13, "direction": "along b", "saddle_above_the_lowest_form_eV": 0.63}, {"between": "form B and form B", "length_Å": 1.17, "direction": "along b", "saddle_above_the_lowest_form_eV": 0.64}], "energy_above_the_lowest_form_eV": {"form A": 0.0, "form B": 0.01, "form C": 0.16, "form D": 0.19}, "neighbours_of_the_moving_atom": {"at_the_limiting_saddle": "2 S at 2.04 to 2.09 Å", "nearest_other_atom_there": "S at 2.94 Å", "nearest_S_there_had_they_not_moved": "1.33 to 1.67 Å"}, "by_the_learned_potential_alone": {"barrier_without_size_correction_eV": 0.46, "energies_along_the_limiting_hop_without_size_correction_eV": [0.0, 0.1, 0.3, 0.37, 0.25, 0.07, 0.0], "limiting_hop_bows_by_Å": 0.2}}, "ground_state": {"method": "r²SCAN+rVV10", "program": "dft", "energy_above_hull_meV_per_atom": 0, "magnetic_order": "none"}, "notes_on_the_results": {"notes": ["As the potential relaxes it in this supercell, without DFT, the interstitial can rest in several forms. Form A is at (0.39, 0.16, 0.42), with 1 Zr at 2.64 Å and 2 S at 2.05 Å. Form B, which is 0.01 eV higher, is at (0.03, 0.34, 0.27), with 1 Hf at 2.62 Å and 2 S at 2.06 Å. Form C, which is 0.15 eV higher, is a pair of S atoms 2.04 Å apart, in place of one on a site of S5. Form D, which is 0.25 eV higher, is a pair of S atoms 2.03 Å apart, in place of one on a site of S3.", "The barrier isn't corrected for the strain between the defect and its periodic copies, which is often worth 0.1 eV. The potential's correction, from a cell of 288 atoms (18.8 Å), wasn't applied, since the potential misses r²SCAN+rVV10's energy for a form or saddle here by over 0.2 eV. With the larger cell's energies, the potential's own barrier would go from 0.46 to 0.57 eV. No elastic band was run there, and its forms and saddles were only relaxed again, so one of them may have turned into another.", "The interstitial and the saddle were both started with a spin, and ended with none.", "On the potential's interstitial and saddle, r²SCAN+rVV10 found forces of 0.11 eV/Å (rms). Relaxing them in r²SCAN+rVV10 moved atoms by up to 0.07 Å. That took 1 step for the interstitial and 1 step for the saddle.", "Of 40 candidate hops, the potential has a finished band for 18. The search dropped 7 of the 40 beforehand, for lying over about 5 eV halfway or for sliding to another resting place. With no correction for the cell's size, it has the limiting hop's top at 0.37 eV. The lowest hops that this calculation left to the potential are one from form B to form C, of 1.23 Å, with its top at 0.17 eV; one from form C to form C, in which 2 atoms move together, by 1.09 and 1.09 Å, at 1.19 eV; one from form C to form C, in which 3 atoms move, but not in step, by 2.25, 1.23 and 1.23 Å, at 1.19 eV. Those with no finished band include one from form A to form C, in which 2 atoms move, by 3.13 and 1.23 Å, whose roughly relaxed middle lies at 0.36 eV.", "No barrier is given for all three directions, since the search in the learned potential found no path in all three directions among the hops of up to 6.3 Å that it screened. It dropped 7 of those, for lying over about 5 eV halfway or for sliding to another resting place. Longer hops, and paths by way of any but the lowest few resting places, weren't tried.", "For such a defect a potential can be much farther from DFT than for a simple ion in a salt. To the potential this lattice is squeezed, with a mean pressure of 1.1 GPa, which can shift its own values.", "In the supercell the potential has 0.46 eV for the saddle that limits its own easiest path, and on the same structures, with no atom moved, a second potential, PET-OMat, has 0.53 eV."]}, "run_times": {"this_property": ["The learned potential PET-MAD, relaxations and nudged elastic bands for an interstitial's hops, then single points of the smaller cell in PET-OMat (49 atoms, at least 18 paths, minima and saddles relaxed again with 289 atoms): 3.3 h on 16 vCPUs (AMD EPYC).", "The learned potential PET-MAD, finite-difference Hessian to precondition DFT's steps, 9 runs (49 atoms): 33 to 52 s each on 4 vCPUs (AMD EPYC), summing to 6.5 min.", "r²SCAN+rVV10 single point, 18 runs (49 atoms, 1 k-point, spin-polarised): 27 to 42 s each on 4 vCPUs (AMD EPYC), summing to 11 min.", "Together these used 54 vCPU-hours."]}}